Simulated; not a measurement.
{"formula": "La2MgPtO6", "space_group": "P2_1/c", "property": "band gap under pressure", "method": {"name": "r²SCAN, from cells of slightly less and more volume with the shape and atoms relaxed, at 0 K", "program": "dft", "known_error": "In our tests of r²SCAN on nine mostly stiff crystals without moments, the gap's dE/d ln V was on average 1.0 eV from the measured one and its dE/dP 7 meV per GPa, though a soft crystal's error per GPa can be many times that."}, "notes": ["The slopes leave out spin–orbit coupling, which can change them.", "The remaining notes are on the crystal's structure and ground state.", "In our tests on compounds of Rh, Ir, Pd, Pt or Au with oxygen or a halogen, the gap in r²SCAN was typically 30 to 50% narrower than HSE06's, which may itself be too wide."], "values": {"gap_slope_with_pressure_meV_per_GPa": 24.5, "gap_slope_with_log_volume_eV": -3.84, "least_direct_gap_slope_with_log_volume_eV": -4.09, "hydrostatic_bulk_modulus_GPa": 156}, "structure": {"cell": {"a": 5.589, "b": 5.642, "c": 9.692, "beta": 125.23}, "sites": [["La", "4e", 0.2589, 0.0414, 0.7498], ["Mg", "2a", 0, 0, 0], ["Pt", "2d", 0.5, 0, 0.5], ["O", "4e", 0.1695, 0.0187, 0.2519], ["O", "4e", 0.2567, 0.7087, 0.0443], ["O", "4e", 0.3372, 0.2129, 0.0446]], "relaxed_in": "r²SCAN", "starting_structure": "a calculated one from the Open Quantum Materials Database"}, "ground_state": {"method": "r²SCAN", "program": "dft", "energy_above_hull_meV_per_atom": 0, "band_gap_eV": 2.6, "band_gap_with_spin_orbit_eV": 2.51, "magnetic_order": "none"}, "notes_on_the_results": {"notes": ["With 2% less and more volume (steps of 0.02 in ln V), and the shape and atoms relaxed, the pressure changes by +3.27 and −2.99 GPa, which is a bulk modulus of 156 GPa. Each 1% of volume changes a by 0.21%, b by 0.48% and c by 0.26%, and the angles too.", "The r²SCAN gap changes by +77 meV when squeezed and by −77 meV when stretched, so dE/d ln V is −3.84 eV and dE/dP is 24.5 meV per GPa.", "The least direct gap changes by +83 meV when squeezed and by −80 meV when stretched, so its dE/d ln V is −4.09 eV and its dE/dP is 26.1 meV per GPa."]}, "run_times": {"this_property": ["r²SCAN relaxation in a fixed cell, 7 runs (20 atoms, 150 k-points): from 13 s (2 steps) to 28 s (4 steps) on 16 vCPUs (AMD EPYC), summing to 2.4 min.", "r²SCAN single point with band energies, 3 runs (20 atoms, 36 k-points): from 8 s to 15 s (both of those: bands at 59 k-points) on 16 vCPUs (AMD EPYC), summing to 32 s.", "Together these used 47 vCPU-minutes."]}}